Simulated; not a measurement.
{"formula": "Y3Tl5", "space_group": "Cmcm", "property": "plasma frequency and Fermi velocity", "method": {"name": "r²SCAN", "program": "The DFT code and BoltzTraP2 26.3.1", "known_error": "In our tests on 28 metals, its plasma frequencies missed the measured ones by 13% in the median and were mostly too high, most of all in the magnets Fe and FeSn, at 1.7 and 2.6 times the measured."}, "notes": ["BoltzTraP2 interpolated the bands from 1565 irreducible k-points. The sums over the Fermi surface are at 300 K, without spin–orbit coupling. The plasma frequency is Drude's, unscreened. All electrons are taken to have one mean free path λ, which isn't calculated. Correlations that make electrons heavier are left out."], "structure": {"cell": {"a": 10.023, "b": 8.119, "c": 10.487}, "sites": [["Y", "4c", 0, 0.119, 0.25], ["Y", "8e", 0.2953, 0, 0], ["Tl", "4c", 0, 0.5056, 0.25], ["Tl", "8f", 0, 0.1955, 0.539], ["Tl", "8g", 0.2199, 0.7932, 0.25]], "relaxed_in": "r²SCAN", "starting_structure": "a calculated one from the Materials Project"}, "values": {"plasma_frequency_eV": 3.2, "rms_fermi_velocity_1e5_m_per_s": 4.72, "resistivity_times_mean_free_path_1e-16_ohm_m2": 24.1, "lowest_plasma_frequency_eV": 3.04, "highest_plasma_frequency_eV": 3.32, "resistivity_times_mean_free_path_along_best_axis_1e-16_ohm_m2": 23.0, "resistivity_times_mean_free_path_along_worst_axis_1e-16_ohm_m2": 25.5}, "ground_state": {"method": "r²SCAN", "program": "dft", "energy_above_hull_meV_per_atom": 0, "magnetic_order": "none"}, "notes_on_the_results": {"notes": ["The plasma frequency is 3.32 eV along a, 3.24 along c and 3.04 along b, with a root mean square of 3.20. On their own k-mesh, these sums have 0.47 states per eV and atom at the Fermi level.", "The resistivity times λ is 23.0 × 10⁻¹⁶ Ω m² along a, 23.9 along c and 25.5 along b, with a harmonic mean of 24.1."]}, "run_times": {"this_property": ["r²SCAN single point with band energies, 9 runs (16 atoms, 108 k-points): from 15 s (bands at 93 k-points) to 2.2 min (bands at 1,565 k-points) on 16 vCPUs (AMD EPYC), summing to 7.0 min.", "BoltzTraP2, band interpolation and Boltzmann transport, 5 runs (16 atoms, 9 bands): from 3 s (42 irreducible k-points) to 15 s (1,565 irreducible k-points) on 4 vCPUs, summing to 30 s.", "Together these used 1.9 vCPU-hours."]}}